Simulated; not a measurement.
{"formula": "Ba3PtIn3Sn2", "space_group": "P-62m", "property": "electric field gradients and quadrupole couplings", "method": {"name": "r²SCAN", "program": "dft", "known_error": "These runs use's own PAW data, which differ from the ground state's."}, "notes": ["The gradients are for atoms at rest. Vzz is the tensor's principal value of largest size. A coupling is the size of eQVzz/h, for the isotope's tabulated quadrupole moment Q (Stone, IAEA, INDC(NDS)-0833, 2021).", "Spin–orbit coupling is left out, which can move the gradients at and beside Pt, In and Sn. In our tests it moved some heavy elements' by next to nothing, and Bi's in Bi₂Se₃ by over half.", "We haven't compared a gradient at Pt with measurement, so the known error doesn't cover it."], "caution": "Some of these results are doubtful; see the notes after them.", "structure": {"cell": {"a": 8.016, "c": 5.014}, "sites": [["Ba", "3f", 0.401, 0, 0], ["Pt", "1a", 0, 0, 0], ["In", "3g", 0.775, 0, 0.5], ["Sn", "2d", "1/3", "2/3", 0.5]], "relaxed_in": "r²SCAN", "starting_structure": "a calculated one from the Alexandria database"}, "values": {"sites": {"Ba": {"Vzz_1e21_V_per_m2": 4.93, "asymmetry": 0.37, "isotope": "137Ba", "quadrupole_coupling_size_MHz": 28.1, "highest_NQR_line_MHz": 14.4}, "Pt": {"Vzz_1e21_V_per_m2": -11.5, "asymmetry": 0.0, "Vzz_axis": "along c"}, "In": {"Vzz_1e21_V_per_m2": -3.99, "asymmetry": 0.28, "isotope": "115In", "quadrupole_coupling_size_MHz": 74.5, "highest_NQR_line_MHz": 12.3}, "Sn": {"Vzz_1e21_V_per_m2": -33.2, "asymmetry": 0.0}}}, "ground_state": {"method": "r²SCAN", "program": "dft", "energy_above_hull_meV_per_atom": 114, "magnetic_order": "none"}, "notes_on_the_results": {"notes": ["By Löwdin's projections in the DFT code, Pt's d orbitals hold 9.08 electrons, and dxy + dx²−y² − (dxz + dyz)/2 − dz² is +0.10, with z along the axis of Vzz. These counts move charge from anions to cations, so they compare only between sites with like neighbours, and to about 0.03 electron. A positive imbalance makes Vzz more positive, but uneven p orbitals, which aren't counted, often outweigh it.", "The gradient at Pt is what is left of large parts that cancel.", "At Ba, In and Sn, a coarser mesh of k-points may change the gradient by up to a quarter, or by 0.04 × 10²¹ V/m² where it is small."]}, "run_times": {"this_property": ["r²SCAN single point with electric field gradients (9 atoms, 1,600 k-points): 57 s on 4 vCPUs (Intel Xeon).", "r²SCAN single point with electric field gradients on a coarser k-mesh as a check (9 atoms, 832 k-points): 28 s on 4 vCPUs (Intel Xeon).", "r²SCAN single point (9 atoms, 360 k-points): 81 s on 4 vCPUs (Intel Xeon).", "Together these used 11 vCPU-minutes."]}}